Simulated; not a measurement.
{"formula": "Ag2CdSiS4", "space_group": "I-42m", "property": "lattice thermal conductivity", "of": {"temperature_K": 300}, "method": {"name": "the phonons' Boltzmann equation with three-phonon, four-phonon and isotope scattering, and wave-like tunnelling between branches, on forces from r²SCAN", "program": "The DFT code, phono3py 4.13 and FourPhonon 1.3, with our own scripts for the force constants", "known_error": "In our test of r²SCAN near 300 K on 7 crystals with such strongly damped phonons, it was typically a factor of 1.4 from the measured value, and mostly too low."}, "notes": ["The crystal is taken as perfectly ordered, and any mixing of its elements on one kind of site, as in a solid solution, would usually lower the conductivity, and greatly if their masses differ widely.", "The conductivity is a mean over directions, for the perfect lattice as it is at 0 K, whether or not that survives to this temperature.", "The force constants were fitted to the forces in 140 randomly displaced supercells, with Born charges found by perturbation theory with r²SCAN.", "The strongest bonds set the cubic forces' share, which says little of a loosely held atom.", "The carriers' medians are weighted by the heat that each mode carries, and that of the free path needn't be the product of the other two. These medians follow whichever modes still carry the heat, so more scattering can raise them.", "Branches are counted from the lowest at each wavevector.", "The phonons' mesh has 1,210 wavevectors, and a listed mode's share of the heat is that of all its equivalent wavevectors together. The modes nearest Γ also stand for the longer waves that the mesh misses, so their shares, and those of the lowest frequencies, depend on the mesh. The four-phonon rates are sampled at random, so the lifetime and share of a mode that is scattered mostly that way can be far off.", "Tunnelling between branches is in the conductivity, and is left out of the shares of the heat and of the medians.", "The grains' walls are taken to scatter every phonon. The values by axis within one grain have the bulk crystal's tunnelling.", "Wavevectors q are in the reciprocal axes of the conventional cell.", "The remaining notes are on the crystal's structure and ground state.", "r²SCAN puts Cu's and Ag's filled d levels too high, so such a compound's gap is typically 0.6 to 1.1 eV too narrow, and can close."], "caution": "Some of these results are doubtful; see the notes after them.", "values": {"conductivity_W_per_m_K": 0.65, "conductivity_by_axis_W_per_m_K": {"a": 0.72, "b": 0.72, "c": 0.51}, "isotopically_pure_conductivity_W_per_m_K": 0.65, "conductivity_in_100_nm_grains_W_per_m_K": 0.55, "conductivity_by_axis_within_one_100_nm_grain_W_per_m_K": {"a": 0.61, "b": 0.61, "c": 0.41}, "frequency_below_which_heat_is_carried_in_100_nm_grains_cm-1": {"50%": 33, "90%": 170}, "percent_of_heat_by_the_lowest_three_branches_in_100_nm_grains": 60, "lattice_thermal_diffusivity_mm2_per_s": 0.39, "isochoric_heat_capacity_MJ_per_m3_K": 1.67, "heat_carriers": {"median_free_path_nm": 9.4, "median_speed_km_per_s": 1.4, "median_lifetime_ps": 6.3, "percent_of_heat_capacity_that_carries_half_the_heat": 0.62}, "frequency_below_which_heat_is_carried_cm-1": {"50%": 27, "90%": 95}, "percent_of_heat_by_frequency_cm-1": {"0 to 25": 47, "25 to 50": 27, "50 to 75": 8, "75 to 100": 8, "100 to 125": 0, "125 to 150": 0, "150 to 175": 1, "175 to 200": 1, "200 to 225": 1, "225 to 250": 1, "over 250": 4}, "percent_of_heat_by_branch": {"1": 19, "2": 30, "3": 18, "4": 3, "5": 5, "6": 3, "7 to 24": 22}, "modes_that_carry_the_most_heat": [{"branch": 2, "at": "q = (1/11, 0, 0)", "equivalent_wavevectors": 4, "frequency_cm-1": 12, "speed_km_per_s": 2.1, "lifetime_ps": 49, "percent_of_heat": 6.0}, {"branch": 3, "at": "q = (0, 0, 1/5)", "equivalent_wavevectors": 2, "frequency_cm-1": 24, "speed_km_per_s": 4.0, "lifetime_ps": 22, "percent_of_heat": 5.3}, {"branch": 3, "at": "q = (1/11, 0, 0)", "equivalent_wavevectors": 4, "frequency_cm-1": 22, "speed_km_per_s": 3.7, "lifetime_ps": 13, "percent_of_heat": 5.1}, {"branch": 1, "at": "q = (1/11, 0, 1/5)", "equivalent_wavevectors": 8, "frequency_cm-1": 12, "speed_km_per_s": 1.4, "lifetime_ps": 40, "percent_of_heat": 4.0}, {"branch": 1, "at": "q = (1/11, 1/11, 0)", "equivalent_wavevectors": 4, "frequency_cm-1": 12, "speed_km_per_s": 1.4, "lifetime_ps": 58, "percent_of_heat": 2.9}, {"branch": 2, "at": "q = (1/11, 1/11, 0)", "equivalent_wavevectors": 4, "frequency_cm-1": 19, "speed_km_per_s": 2.3, "lifetime_ps": 21, "percent_of_heat": 2.7}, {"branch": 1, "at": "q = (1/11, 0, 0)", "equivalent_wavevectors": 4, "frequency_cm-1": 10, "speed_km_per_s": 1.6, "lifetime_ps": 37, "percent_of_heat": 2.7}, {"branch": 2, "at": "q = (2/11, 1/11, 1/5)", "equivalent_wavevectors": 16, "frequency_cm-1": 24, "speed_km_per_s": 1.8, "lifetime_ps": 11, "percent_of_heat": 2.6}], "heat_capacity_weighted_anharmonic_linewidth_percent_of_frequency": 6.2, "cubic_forces_at_classical_thermal_displacements_percent_of_harmonic": 21, "four_phonon_percent_of_heat_carrying_phonons_scattering": 32, "tunnelling_percent_of_conductivity": 24}, "structure": {"cell": {"a": 5.548, "c": 11.576}, "sites": [["Ag", "4d", 0, 0.5, 0.25], ["Cd", "2a", 0, 0, 0], ["Si", "2b", 0, 0, 0.5], ["S", "8i", 0.2173, 0.2173, 0.3884]], "relaxed_in": "r²SCAN", "starting_structure": "a calculated one, made by putting other elements into a structure from the Materials Project or the Crystallography Open Database and relaxing it with the learned potential PET-OMat"}, "ground_state": {"method": "r²SCAN", "program": "dft", "energy_above_hull_meV_per_atom": 14, "magnetic_order": "none"}, "notes_on_the_results": {"notes": ["The conductivity would be 42% higher without four-phonon scattering, and unchanged in the relaxation-time approximation.", "Our own correction for the longest sound waves, which phono3py's mesh samples poorly, gives 12% of the conductivity.", "Tunnelling isn't calculated again for the mean values without four-phonon scattering, with one isotope of each element and in grains, but is held at 0.15 W/(m K).", "By the fitted force constants, the lowest optical mode at Γ is 36 cm⁻¹, moving the atoms mostly perpendicular to c, with 47% of its kinetic energy on Ag, 40% on Cd and 13% on S; and the lowest mode of the waves that double the cell, at q = (1/2, 0, 1/2), is 27 cm⁻¹, with 70% of its kinetic energy on Ag, 17% on Cd and 13% on S. Under 40 cm⁻¹ the fit can be off by tens of cm⁻¹, and can hide a weak instability.", "At 300 K its phonons are strongly damped. Heat then also shifts their frequencies, which is left out, and can change the value by a third or more.", "A separate calculation of its harmonic spectrum, by frozen waves, found no imaginary mode at its own wavevectors.", "The remaining notes are on the crystal's structure and ground state.", "The crystal lies 14 meV per atom above another structure of this formula, one built by analogy with a form of Li₂CdSiS₄, in space group Pmn2_1."]}, "run_times": {"this_property": ["Drawing of randomly displaced supercells: 2 s on 4 vCPUs (AMD EPYC).", "r²SCAN single point, 66 runs: from 8 s (40 atoms, 9 k-points) to 21 s (40 atoms, 24 k-points) on 16 vCPUs (AMD EPYC), summing to 14 min.", "r²SCAN single point, 78 runs: from 15 s (24 atoms, 12 k-points) to 36 s (32 atoms, 12 k-points) on 4 vCPUs (AMD EPYC), summing to 33 min.", "r²SCAN DFPT permittivity and Born charges with their ground state (8 atoms, 75 k-points, further k-points of its own for the field's response): 55 s on 4 vCPUs (AMD EPYC).", "phono3py and FourPhonon, phonon Boltzmann transport with three-phonon scattering and randomly sampled four-phonon processes, after a fit of force constants to given forces (8 atoms, 1,210 three-phonon q-points): 2.0 min on 16 vCPUs (AMD EPYC).", "Together these used 6.4 vCPU-hours."]}}